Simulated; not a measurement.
{"reaction": "Zn(NMe2)2 + H2O → Zn(NMe2)(OH) + HNMe2", "what": "Exchange of NMe2 in bis(dimethylamido)zinc with H2O, in the gas", "ligands": {"NMe2": "dimethylamido", "OH": "hydroxo"}, "about": "Each species is calculated as one uncharged molecule in vacuum, in its lowest form found, whatever its form in a real solid, liquid or vapour. Molecules are chosen to fill series, and some have never been made.", "series": ["Exchange of NMe2 in M(NMe2)2 with H2O, in the gas", "Exchange of X in ZnX2 with H2O, in the gas", "Exchange of NMe2 in Zn(NMe2)2 with a co-reactant, in the gas"], "method": {"program": "The DFT code, in Gaussian basis sets, with all electrons and scalar relativity (X2C).", "structures": "Shapes, conformers and spins were searched with the learned potential OrbMol-v2. The lowest few of each spin were then relaxed in PBE0-D3(BJ), which also gave the harmonic vibrations. That used x2c-TZVPPall on C and H, and the energies' basis on other atoms.", "energies": "Single points on those structures, each with a search for lower electronic states, in x2c-TZVPPall (quadruple zeta from K on) with added diffuse functions, and with no counterpoise correction. Open shells are unrestricted, and so is a singlet where that lowers it. Each species has the spin that is lowest in ωB97M-V, which is the main method. ωB97M(2) is a double hybrid.", "CCSD(T)": "On restricted Hartree–Fock orbitals, in x2c-TZVPPall, plus MP2's change on going to x2c-QZVPPall with added diffuse functions. Hf to Hg instead have cc-pwCVTZ-PP and cc-pwCVQZ-PP, with core potentials. The valence is correlated, with any shells just under it, and the rest is frozen. It isn't extrapolated to a complete basis.", "thermal_terms": "An ideal gas at 1 bar, of rigid rotors with PBE0-D3(BJ)'s unscaled harmonic vibrations. The entropy of modes under about 100 cm⁻¹ is damped by Grimme's formula. Only one conformer counts, so entropies and free energies of floppy molecules are rough. All the methods share these terms, and the spin–orbit shift.", "charges_and_bond_orders": "Intrinsic charges and spin populations come from the DFT code's own form of intrinsic atomic orbitals, and bond orders are Wiberg–Mayer indices in similar orbitals.", "spin_orbit_coupling": "Only degenerate radicals' first-order lowering is counted, from their PBE0 orbitals, or for a free atom from the DFT code's built-in PBE atom."}, "check_against_measurements": "This reaction counts as unchecked, as the check had too few cases like it. On 30 measured exchange enthalpies (nearly all the mean, per ligand, of replacing all of a centre's halides, methyls or hydrides with HF or water), ωB97M-V is off by a mean of 5 kJ/mol (11%), and passes the marks that were set beforehand.", "check_of_the_search": "Of 139 random reactions that were searched again, with 2.5 times the effort and other random starts, 0 of 263 species and 2 of 32 saddles came out over 4 kJ/mol lower. The largest fall in a barrier was 41 kJ/mol (13%). The reaction enthalpies moved by a mean of 0.1 kJ/mol (0.04%). That leaves out 1 whose repeat hadn't ended.", "products_less_reactants": {"enthalpy_at_298_K_kJ_per_mol": {"ωB97M-V": -26.8, "PBE0-D3(BJ)": -24.5, "r²SCAN-D4": -26.7, "ωB97M(2)": -24.7, "CCSD(T)": -18.5}, "agreement": "The 5 values agree on its sign. They span 8 kJ/mol, or 31% of ωB97M-V's.", "its_parts_kJ_per_mol": {"ωB97M-V electronic energy": -30.0, "spin–orbit shift": 0.0, "PBE0-D3(BJ) zero-point energy": 7.5, "heating to 298 K": -4.3}, "PBE0-D3(BJ)_entropy_at_298_K_J_per_mol_K": 31, "ωB97M-V_Gibbs_energy_at_1_bar_kJ_per_mol": {"298 K": -36, "500 K": -45, "700 K": -53}, "D3(BJ)_dispersion's_part_of_PBE0's_value_kJ_per_mol": 4.5}, "barrier": {"path": "One step, in the reactant's spin, in which one molecule of the co-reactant binds to the centre, and passes a hydrogen to the leaving ligand's donor atom. No other mechanism was searched, and one may be faster. Any complex of the two reactants isn't calculated here. Where a Lewis acid meets a base such as NH3 or H2O, the barrier from their complex can be higher by 100 kJ/mol or more.", "search": "It's the lowest found in 24 tries with the learned potential OrbMol-v2, refined in PBE0-D3(BJ). Only the potential's own saddle, which lies close by, was followed downhill to both sides.", "check_against_measurements": "This kind of step is unchecked, as the check had no such case. A check on 9 measured activation energies (of β-hydride elimination from alkyls of B, Al and Ga, and of the decay of SiH4, Si2H6 and GeH4) missed its marks, as only 5 gave a saddle in PBE0. With ωB97M-V added for such saddles, 9 of the same cases give one, and ωB97M-V is off by a mean of 10 kJ/mol (6.3%), and most on Si2H6, whose saddle lies under its products. Its changes between like molecules are 83% off, and too few are clear for a verdict.", "notes": ["The saddle lies below the separate reactants, which first bind to each other."], "from_the_separate_reactants_to_the_saddle_without_tunnelling": {"enthalpy_at_298_K_kJ_per_mol": {"ωB97M-V": -25.3, "PBE0-D3(BJ)": -31.9, "r²SCAN-D4": -37.8, "ωB97M(2)": -24.5, "CCSD(T)": -29.6}, "agreement": "The 5 values agree on its sign. They span 13 kJ/mol, or 52% of ωB97M-V's.", "its_parts_kJ_per_mol": {"ωB97M-V electronic energy": -19.4, "spin–orbit shift": 0.0, "PBE0-D3(BJ) zero-point energy": -0.1, "heating to 298 K": -5.8}, "PBE0-D3(BJ)_entropy_at_298_K_J_per_mol_K": -144, "ωB97M-V_Gibbs_energy_at_1_bar_kJ_per_mol": {"298 K": 18, "500 K": 47, "700 K": 75}, "D3(BJ)_dispersion's_part_of_PBE0's_value_kJ_per_mol": -8.0}, "saddle_in_PBE0-D3(BJ)": {"imaginary_wavenumber_cm⁻¹": 923, "breaking": [{"bond": "O–H", "length_Å": 1.168, "order": 0.46}, {"bond": "Zn–N", "length_Å": 1.944, "order": 0.34}], "forming": [{"bond": "N–H", "length_Å": 1.355, "order": 0.4}, {"bond": "Zn–O", "length_Å": 2.09, "order": 0.16}], "moving_hydrogen's_intrinsic_charge_e": 0.33, "centre's_intrinsic_charge_e": 1.39, "atoms_Å": "Zn 0.000 0.000 0.000; C 0.005 -0.539 -2.796; N 0.769 -0.348 -1.595; C 2.184 -0.412 -1.828; H -1.066 -0.474 -2.595; H 0.198 -1.523 -3.254; H 0.243 0.217 -3.561; H 2.521 0.357 -2.542; H 2.488 -1.385 -2.246; H 2.746 -0.266 -0.903; C 0.167 -0.654 2.839; N -0.224 0.373 1.895; C 0.085 1.698 2.394; H 1.252 -0.680 3.006; H -0.138 -1.640 2.481; H -0.310 -0.491 3.815; H -0.392 1.868 3.369; H 1.163 1.855 2.526; H -0.286 2.460 1.706; O -2.055 0.112 0.363; H -1.461 0.226 1.362; H -2.661 -0.628 0.334"}}, "rates": {"method": "Transition-state theory for this one path, with no tunnelling or recrossing, for a free precursor molecule in 100 Pa of the co-reactant. It's capped where the step or its reverse would outrun the collisions of hard spheres 5 Å across. Where the two bind by over about 90 kJ/mol, most of the precursor can be held as their complex, and reacts more slowly than this. It's the forward rate alone, in the high-pressure limit, so a small molecule at a reactor's pressure can be far slower, and a surface far faster. The rates aren't checked against measurements, and an error of 10 kJ/mol changes one 8-fold at 300 °C. The methods share their entropies, whose error can be tenfold too, and isn't in the spread.", "200 °C": {"log10_of_the_rate_per_s": {"ωB97M-V": 5.3, "PBE0-D3(BJ)": 6.0, "r²SCAN-D4": 6.6, "ωB97M(2)": 5.2, "CCSD(T)": 5.7}, "spread_across_methods_in_powers_of_ten": 1.5, "in_ωB97M-V": {"set_by": "the saddle", "ΔH_kJ_per_mol": -25, "log10_of_the_prefactor_of_exp(−ΔH/RT)_per_s": 2.5}}, "300 °C": {"log10_of_the_rate_per_s": {"ωB97M-V": 4.9, "PBE0-D3(BJ)": 5.5, "r²SCAN-D4": 6.0, "ωB97M(2)": 4.8, "CCSD(T)": 5.3}, "spread_across_methods_in_powers_of_ten": 1.2, "in_ωB97M-V": {"set_by": "the saddle", "ΔH_kJ_per_mol": -25, "log10_of_the_prefactor_of_exp(−ΔH/RT)_per_s": 2.6}}, "400 °C": {"log10_of_the_rate_per_s": {"ωB97M-V": 4.6, "PBE0-D3(BJ)": 5.1, "r²SCAN-D4": 5.6, "ωB97M(2)": 4.6, "CCSD(T)": 5.0}, "spread_across_methods_in_powers_of_ten": 1.0, "in_ωB97M-V": {"set_by": "the saddle", "ΔH_kJ_per_mol": -24, "log10_of_the_prefactor_of_exp(−ΔH/RT)_per_s": 2.8}}}, "species": [{"species": "Zn(NMe2)2", "name": "bis(dimethylamido)zinc", "formula": "C4H12N2Zn", "spin": "singlet", "starts_relaxed": {"by the learned potential": 32, "by DFT, until clearly higher": 1}, "in_PBE0-D3(BJ)": {"bonds_to_the_centre": [{"ligand": "NMe2", "count": 2, "distances_Å": {"Zn–N": 1.789}, "bond_order": 0.53, "relaxed_force_constant_N_per_m": 369, "ligand's_intrinsic_charge_e": -0.67}], "angles_degrees": {"N–Zn–N": [180]}, "centre's_charge_e": {"intrinsic": 1.35, "Bader": 1.06}, "dipole_moment_D": 0.02, "highest_filled_level_eV": -5.71, "orbital_gap_eV": 5.3, "zero_point_energy_kJ_per_mol": 426.5, "entropy_at_298_K_J_per_mol_K": 416, "strongest_harmonic_infrared_bands_[cm⁻¹,km/mol]": [[1024, 211], [1242, 122], [2952, 576], [2974, 270], [3097, 111]], "atoms_Å": "Zn 0.000 0.000 0.000; C -0.659 -0.551 -2.719; N 0.353 -0.356 -1.717; C 1.683 -0.451 -2.254; H -1.662 -0.479 -2.292; H -0.576 -1.540 -3.196; H -0.591 0.198 -3.524; H 1.865 0.302 -3.037; H 1.869 -1.436 -2.711; H 2.437 -0.305 -1.479; C -0.507 -0.682 2.718; N -0.347 0.342 1.721; C -0.506 1.664 2.261; H 0.228 -0.580 3.531; H -0.382 -1.678 2.289; H -1.505 -0.648 3.184; H -1.504 1.808 2.706; H 0.229 1.873 3.054; H -0.380 2.427 1.491"}}, {"species": "H2O", "name": "water", "formula": "H2O", "smiles": "O", "spin": "singlet"}, {"species": "Zn(NMe2)(OH)", "name": "(dimethylamido)(hydroxo)zinc", "formula": "C2H7NOZn", "spin": "singlet", "starts_relaxed": {"by the learned potential": 32, "by DFT, until clearly higher": 1}, "in_PBE0-D3(BJ)": {"bonds_to_the_centre": [{"ligand": "NMe2", "count": 1, "distances_Å": {"Zn–N": 1.787}, "bond_order": 0.55, "relaxed_force_constant_N_per_m": 333, "ligand's_intrinsic_charge_e": -0.66}, {"ligand": "OH", "count": 1, "distances_Å": {"Zn–O": 1.759}, "bond_order": 0.49, "relaxed_force_constant_N_per_m": 369, "ligand's_intrinsic_charge_e": -0.72}], "angles_degrees": {"N–Zn–O": [174]}, "centre's_charge_e": {"intrinsic": 1.38, "Bader": 1.14}, "dipole_moment_D": 1.69, "highest_filled_level_eV": -5.89, "orbital_gap_eV": 5.07, "zero_point_energy_kJ_per_mol": 247.7, "entropy_at_298_K_J_per_mol_K": 364, "strongest_harmonic_infrared_bands_[cm⁻¹,km/mol]": [[178, 84], [720, 105], [1022, 89], [2956, 242], [2983, 126]], "atoms_Å": "Zn 0.000 0.000 0.000; C -1.927 -1.881 0.907; N -0.732 -1.128 1.176; C -0.077 -1.545 2.387; H -2.416 -1.542 -0.008; H -2.657 -1.776 1.724; H -1.727 -2.958 0.794; H 0.226 -2.604 2.355; H 0.821 -0.954 2.579; H -0.737 -1.428 3.259; O 0.632 1.237 -1.080; H 1.235 0.914 -1.749"}}, {"species": "HNMe2", "name": "dimethylamine", "formula": "C2H7N", "smiles": "CNC", "spin": "singlet"}], "run_times": ["search over shapes, conformers and spins, with the learned potential OrbMol-v2, 4 runs (3 to 19 atoms): 13 to 106 s each on 4 vCPUs (AMD EPYC).", "PBE0-D3(BJ) relaxations and vibrations, in the DFT code (19 atoms): 145 s on 8 vCPUs (AMD EPYC).", "single points in four functionals, with PBE0's charges and bond orders, in the DFT code, 2 runs (19 to 22 atoms): 110 to 171 s each on 8 vCPUs (AMD EPYC).", "PBE0-D3(BJ) relaxations and vibrations, in the DFT code, 3 runs (3 to 12 atoms): 7 to 113 s each on 4 vCPUs (AMD EPYC).", "single points in four functionals, with PBE0's charges and bond orders, in the DFT code, 3 runs (3 to 12 atoms): 13 to 93 s each on 4 vCPUs (AMD EPYC).", "CCSD(T) in a triple-zeta basis, and MP2 in a quadruple-zeta one, in the DFT code, 2 runs (12 to 19 atoms): 64 to 446 s each on 16 vCPUs (AMD EPYC).", "CCSD(T) in a triple-zeta basis, and MP2 in a quadruple-zeta one, in the DFT code (3 atoms): 3 s on 4 vCPUs (AMD EPYC).", "CCSD(T) in a triple-zeta basis, and MP2 in a quadruple-zeta one, in the DFT code (10 atoms): 11 s on 8 vCPUs (AMD EPYC).", "search for the saddle point, with the learned potential OrbMol-v2 (22 atoms): 529 s on 4 vCPUs (AMD EPYC).", "PBE0-D3(BJ) saddle search and vibrations, in the DFT code (22 atoms): 163 s on 8 vCPUs (AMD EPYC).", "CCSD(T) in a triple-zeta basis, and MP2 in a quadruple-zeta one, in the DFT code (22 atoms): 645 s on 32 vCPUs (AMD EPYC)."]}